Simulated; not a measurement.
{"pair": "Rb–Tl", "atomic_numbers": [37, 81], "series": ["Short-range repulsion between Rb and another atom", "Short-range repulsion between Tl and another atom"], "about": "The energy of two neutral atoms as they're pushed together, over that of the separate atoms in the same method. It sets how an ion scatters and slows in plasma etching, sputtering and implantation. Each value is that of the lowest electronic state found with the nuclei at rest. A real collision can be too fast to stay in that state, and can eject electrons, and in a solid the neighbours change the last few eV.", "method": "All-electron calculations in PySCF, spin-unrestricted, with scalar relativity (spin-free X2C), Gaussian nuclei, density fitting and no spin–orbit coupling. The basis is Dyall's uncontracted all-electron triple-zeta one, to which we added even-tempered diffuse functions, and d and f functions in its gaps. It has no counterpoise correction. Of the functionals, r²SCAN is the main one, and only ωB97M-V has a term for dispersion.", "search": "At each distance r²SCAN searched the spins and the numbers of filled σ, π, δ and φ orbitals, in the like double-zeta basis, with real orbitals and the symmetry C2v. It moved one electron at a time, tried the neighbouring distances' configurations and orbitals, and tried opposite spins on the two atoms. The other methods ranked up to twelve of its configurations within 2 eV of its lowest, in that basis. Its own lowest few and each of theirs were then run in the triple-zeta basis, where each method gives its lowest. They all start from r²SCAN's orbitals, so they can miss a state that it puts higher or lacks, as where Hartree–Fock would part the two spins further, or slide into another of the same symmetry. No solution's stability was tested, so one may be a saddle point, and too high. For each free atom, up to eight within 2 eV were run in every method. A d-block atom was also run from every high-spin filling of its s and d orbitals, and of their hybrids. Under about 100 eV, Hartree–Fock then made a like search of its own for the pair, and gives the lower of its two results. MP2 and CCSD(T) weren't run on that search's states.", "correlated_methods": "CCSD(T) is unrestricted MP2 in the triple-zeta basis, plus the difference between CCSD(T) and MP2 in the double-zeta one, without its highest empty orbitals. For the pair it's the lowest over the configurations that are lowest in r²SCAN, ωB97M-V or MP2. A run with an amplitude over 0.6 has broken down, and isn't counted, for the pair or for an atom. CCSD(T) also needs the same Hartree–Fock determinant in both bases. So under 100 eV it isn't given where a jump in the difference between their MP2 correlation energies suggests otherwise, as at about 0.2% of points. MP2 and CCSD(T) correlate the outer 22 of the 118 electrons, and are given only at distances where a gap still lies between those and the rest. In MP2 tests of four heavy pairs that freeze shallow shells, that raised the repulsion by up to 4% at 20 to 110 eV, and by up to 16% at a few eV.", "formulas": "ZBL, Kr–C and Molière aren't calculations of this pair. They're the general screened Coulomb formulas that simulators of sputtering and implantation use, with the last two on Firsov's screening length, as in SDTrimSP's manual (Mutzke et al., report IPP 2019-02).", "numerical_checks": "A sample of 89 pairs was searched again, about twice as widely. Atoms with open d shells are the hardest to search, and there is one such atom in 39 of those pairs, and two in 14. Of the sample's 1845 distances, the second search was over 0.05 eV lower at 5 (at worst by 0.08 eV, for Mg–La at 2.2 Å, or 4% of its energy of 2.11 eV), and the first at 4 (at worst by 0.12 eV, for Br–Zr at 2 Å, or 7.1% of its energy of -1.67 eV). At 24 test geometries of 12 pairs, a much finer grid, exact integrals on the same density, and dropping fewer nearly dependent functions each moved r²SCAN's repulsion by at most 0.004 eV, and at most 0.7%.", "lab_check": "This sort of pair hasn't been checked against measurements, which we have only for pairs of noble gases. Pairs of noble gases missed our check against 26 curves of 14 pairs, which were fitted to the scattering of fast beams between 1954 and 1974, and mostly come from one review (Leonas, Sov. Phys. Usp. 15, 266 (1973)). At the middles of those curves, from 0.4 to 78 eV, r²SCAN's closest approach is off by a mean 5.4% (the mark was 5%, the signed mean is +3.7% and the worst 13%), CCSD(T)'s by 5.4% and the ZBL formula's by 9.7%. In its changes between pairs, of a mean 0.61 Å, r²SCAN is off by 21% (the mark was a third), with the right sign in 219 of the 222 over 0.1 Å.", "doubts": ["All the methods lack spin–orbit coupling, which is strong in Tl. In rough tests of six pairs with W, Pt, Pb or Bi (smeared r²SCAN without spin, in the double-zeta basis), it raised the repulsion by 8 to 48% at 2 to 5 eV, and moved it by up to 5% near 35 eV, and by at most 0.6% over 200 eV. So the last few eV are probably too low, and the free atom's spin needn't be the real one's."], "free_atoms_in_r²SCAN": {"Rb": {"spin": 1, "highest_filled_level_eV": -2.49}, "Tl": {"spin": 1, "highest_filled_level_eV": -2.89}}, "energies_eV": [{"distance_Å": 0.35, "r²SCAN": 10200.4, "LDA": 10175.1, "PBE0": 10194.4, "ωB97M-V": 10199.9, "Hartree–Fock": 10216.6, "ZBL": 11007.3, "Kr–C": 9834.5, "Molière": 11271.4}, {"distance_Å": 0.4, "r²SCAN": 7044.9, "LDA": 7023.6, "PBE0": 7039.9, "ωB97M-V": 7044.6, "Hartree–Fock": 7058.6, "ZBL": 7564.3, "Kr–C": 6689.4, "Molière": 8020.6}, {"distance_Å": 0.45, "r²SCAN": 4957.9, "LDA": 4940.5, "PBE0": 4953.9, "ωB97M-V": 4958.0, "Hartree–Fock": 4969.2, "MP2": 4963.6, "CCSD(T)": 4964.6, "ZBL": 5346.1, "Kr–C": 4674.3, "Molière": 5826.7}, {"distance_Å": 0.5, "r²SCAN": 3531.7, "LDA": 3517.8, "PBE0": 3528.5, "ωB97M-V": 3531.8, "Hartree–Fock": 3538.6, "MP2": 3533.5, "CCSD(T)": 3534.5, "ZBL": 3864.9, "Kr–C": 3339.8, "Molière": 4297.8}, {"distance_Å": 0.6, "r²SCAN": 1921.1, "LDA": 1911.3, "PBE0": 1919.2, "ωB97M-V": 1921.5, "Hartree–Fock": 1926.8, "MP2": 1922.1, "CCSD(T)": 1922.9, "ZBL": 2129.2, "Kr–C": 1797.6, "Molière": 2415.3}, {"distance_Å": 0.7, "r²SCAN": 1129.2, "LDA": 1121.3, "PBE0": 1127.9, "ωB97M-V": 1129.5, "Hartree–Fock": 1135.0, "MP2": 1130.6, "CCSD(T)": 1131.4, "ZBL": 1236.6, "Kr–C": 1020.3, "Molière": 1399.1}, {"distance_Å": 0.8, "r²SCAN": 687.4, "LDA": 681.1, "PBE0": 686.5, "ωB97M-V": 687.8, "Hartree–Fock": 692.9, "MP2": 689.0, "CCSD(T)": 689.7, "ZBL": 747.0, "Kr–C": 601.6, "Molière": 827.9}, {"distance_Å": 0.9, "r²SCAN": 425.3, "LDA": 420.5, "PBE0": 424.7, "ωB97M-V": 425.8, "Hartree–Fock": 429.9, "MP2": 426.4, "CCSD(T)": 427.1, "ZBL": 465.6, "Kr–C": 364.5, "Molière": 497.7}, {"distance_Å": 1.0, "r²SCAN": 269.2, "LDA": 265.5, "PBE0": 268.8, "ωB97M-V": 269.6, "Hartree–Fock": 273.0, "MP2": 269.8, "CCSD(T)": 270.5, "ZBL": 298.0, "Kr–C": 225.3, "Molière": 303.0}, {"distance_Å": 1.1, "r²SCAN": 175.1, "LDA": 172.1, "PBE0": 174.9, "ωB97M-V": 175.5, "Hartree–Fock": 178.4, "MP2": 175.4, "CCSD(T)": 176.1, "ZBL": 195.1, "Kr–C": 141.4, "Molière": 186.3}, {"distance_Å": 1.2, "r²SCAN": 116.7, "LDA": 114.2, "PBE0": 116.6, "ωB97M-V": 117.1, "Hartree–Fock": 119.7, "MP2": 116.9, "CCSD(T)": 117.6, "ZBL": 130.5, "Kr–C": 89.75, "Molière": 115.5}, {"distance_Å": 1.3, "r²SCAN": 79.28, "LDA": 77.15, "PBE0": 79.22, "ωB97M-V": 79.65, "Hartree–Fock": 82.15, "MP2": 79.5, "CCSD(T)": 80.12, "ZBL": 88.88, "Kr–C": 57.48, "Molière": 72.15}, {"distance_Å": 1.4, "r²SCAN": 54.64, "LDA": 52.82, "PBE0": 54.65, "ωB97M-V": 55.0, "Hartree–Fock": 57.35, "MP2": 54.87, "CCSD(T)": 55.45, "ZBL": 61.59, "Kr–C": 37.07, "Molière": 45.32}, {"distance_Å": 1.5, "r²SCAN": 38.07, "LDA": 36.52, "PBE0": 38.15, "ωB97M-V": 38.44, "Hartree–Fock": 40.61, "MP2": 38.34, "CCSD(T)": 38.87, "ZBL": 43.35, "Kr–C": 24.06, "Molière": 28.61}, {"distance_Å": 1.6, "r²SCAN": 26.77, "LDA": 25.45, "PBE0": 26.89, "ωB97M-V": 27.12, "Hartree–Fock": 29.11, "MP2": 27.07, "CCSD(T)": 27.54, "ZBL": 30.94, "Kr–C": 15.69, "Molière": 18.14}, {"distance_Å": 1.8, "r²SCAN": 13.48, "LDA": 12.52, "PBE0": 13.66, "ωB97M-V": 13.8, "Hartree–Fock": 15.43, "MP2": 13.82, "CCSD(T)": 14.17, "ZBL": 16.33, "Kr–C": 6.751, "Molière": 7.38}, {"distance_Å": 2.0, "r²SCAN": 6.82, "LDA": 6.132, "PBE0": 7.022, "ωB97M-V": 7.092, "Hartree–Fock": 8.415, "MP2": 7.134, "CCSD(T)": 7.408, "ZBL": 8.962, "Kr–C": 2.943, "Molière": 3.039}, {"distance_Å": 2.2, "r²SCAN": 3.344, "LDA": 2.862, "PBE0": 3.553, "ωB97M-V": 3.574, "Hartree–Fock": 4.64, "MP2": 3.618, "CCSD(T)": 3.838, "ZBL": 5.065, "Kr–C": 1.296, "Molière": 1.264}, {"distance_Å": 2.4, "r²SCAN": 1.503, "LDA": 1.179, "PBE0": 1.71, "ωB97M-V": 1.696, "Hartree–Fock": 2.551, "MP2": 1.741, "CCSD(T)": 1.918, "ZBL": 2.925, "Kr–C": 0.576, "Molière": 0.53}, {"distance_Å": 2.6, "r²SCAN": 0.546, "LDA": 0.341, "PBE0": 0.748, "ωB97M-V": 0.71, "Hartree–Fock": 1.393, "MP2": 0.762, "CCSD(T)": 0.901, "ZBL": 1.718, "Kr–C": 0.258, "Molière": 0.224}, {"distance_Å": 2.8, "r²SCAN": 0.08, "LDA": -0.159, "PBE0": 0.264, "ωB97M-V": 0.228, "Hartree–Fock": 0.771, "MP2": 0.287, "CCSD(T)": 0.394, "ZBL": 1.021, "Kr–C": 0.116, "Molière": 0.095}, {"distance_Å": 3.0, "r²SCAN": -0.25, "LDA": -0.493, "PBE0": -0.15, "ωB97M-V": -0.097, "Hartree–Fock": 0.445, "MP2": -0.095, "CCSD(T)": -0.016, "ZBL": 0.612, "Kr–C": 0.052, "Molière": 0.041}], "closest_approach": {"about": "The turning point of a head-on collision with that energy in the centre-of-mass frame, by interpolating each method's energies.", "values": [{"energy_eV": 1, "distance_Å": {"r²SCAN": 2.488, "LDA": 2.433, "PBE0": 2.533, "ωB97M-V": 2.526, "Hartree–Fock": 2.711, "MP2": 2.537, "CCSD(T)": 2.573, "ZBL": 2.808, "Kr–C": 2.264, "Molière": 2.254}, "formulas'_errors_in_%_of_r²SCAN's_distance": {"ZBL": 12.9, "Kr–C": -9.0, "Molière": -9.4}, "of_the_methods_but_Hartree–Fock": {"spread_in_%_of_r²SCAN's_distance": 5.6, "against_ZBL": "all stop the atoms closer together"}}, {"energy_eV": 3, "distance_Å": {"r²SCAN": 2.229, "LDA": 2.188, "PBE0": 2.248, "ωB97M-V": 2.249, "Hartree–Fock": 2.346, "MP2": 2.253, "CCSD(T)": 2.273, "ZBL": 2.391, "Kr–C": 1.995, "Molière": 2.003}, "formulas'_errors_in_%_of_r²SCAN's_distance": {"ZBL": 7.3, "Kr–C": -10.5, "Molière": -10.1}, "of_the_methods_but_Hartree–Fock": {"spread_in_%_of_r²SCAN's_distance": 3.8, "against_ZBL": "all stop the atoms closer together"}}, {"energy_eV": 10, "distance_Å": {"r²SCAN": 1.888, "LDA": 1.864, "PBE0": 1.894, "ωB97M-V": 1.897, "Hartree–Fock": 1.942, "MP2": 1.898, "CCSD(T)": 1.907, "ZBL": 1.963, "Kr–C": 1.706, "Molière": 1.732}, "formulas'_errors_in_%_of_r²SCAN's_distance": {"ZBL": 4.0, "Kr–C": -9.6, "Molière": -8.3}, "of_the_methods_but_Hartree–Fock": {"spread_in_%_of_r²SCAN's_distance": 2.3, "against_ZBL": "all stop the atoms closer together"}}, {"energy_eV": 30, "distance_Å": {"r²SCAN": 1.568, "LDA": 1.554, "PBE0": 1.569, "ωB97M-V": 1.571, "Hartree–Fock": 1.591, "MP2": 1.57, "CCSD(T)": 1.575, "ZBL": 1.609, "Kr–C": 1.449, "Molière": 1.49}, "formulas'_errors_in_%_of_r²SCAN's_distance": {"ZBL": 2.7, "Kr–C": -7.6, "Molière": -5.0}, "of_the_methods_but_Hartree–Fock": {"spread_in_%_of_r²SCAN's_distance": 1.3, "against_ZBL": "all stop the atoms closer together"}}, {"energy_eV": 100, "distance_Å": {"r²SCAN": 1.239, "LDA": 1.233, "PBE0": 1.239, "ωB97M-V": 1.24, "Hartree–Fock": 1.247, "MP2": 1.24, "CCSD(T)": 1.242, "ZBL": 1.269, "Kr–C": 1.176, "Molière": 1.231}, "formulas'_errors_in_%_of_r²SCAN's_distance": {"ZBL": 2.4, "Kr–C": -5.1, "Molière": -0.7}, "of_the_methods_but_Hartree–Fock": {"spread_in_%_of_r²SCAN's_distance": 0.7, "against_ZBL": "all stop the atoms closer together"}}, {"energy_eV": 300, "distance_Å": {"r²SCAN": 0.976, "LDA": 0.973, "PBE0": 0.975, "ωB97M-V": 0.976, "Hartree–Fock": 0.979, "MP2": 0.976, "CCSD(T)": 0.977, "ZBL": 0.998, "Kr–C": 0.94, "Molière": 1.002}, "formulas'_errors_in_%_of_r²SCAN's_distance": {"ZBL": 2.3, "Kr–C": -3.7, "Molière": 2.7}, "of_the_methods_but_Hartree–Fock": {"spread_in_%_of_r²SCAN's_distance": 0.4, "against_ZBL": "all stop the atoms closer together"}}, {"energy_eV": 1000, "distance_Å": {"r²SCAN": 0.724, "LDA": 0.722, "PBE0": 0.724, "ωB97M-V": 0.724, "Hartree–Fock": 0.725, "MP2": 0.724, "CCSD(T)": 0.724, "ZBL": 0.741, "Kr–C": 0.704, "Molière": 0.764}, "formulas'_errors_in_%_of_r²SCAN's_distance": {"ZBL": 2.4, "Kr–C": -2.8, "Molière": 5.5}, "of_the_methods_but_Hartree–Fock": {"spread_in_%_of_r²SCAN's_distance": 0.3, "against_ZBL": "all stop the atoms closer together"}}, {"energy_eV": 3000, "distance_Å": {"r²SCAN": 0.525, "LDA": 0.525, "PBE0": 0.525, "ωB97M-V": 0.525, "Hartree–Fock": 0.526, "MP2": 0.525, "CCSD(T)": 0.526, "ZBL": 0.541, "Kr–C": 0.517, "Molière": 0.562}, "formulas'_errors_in_%_of_r²SCAN's_distance": {"ZBL": 3.0, "Kr–C": -1.7, "Molière": 6.9}, "of_the_methods_but_Hartree–Fock": {"spread_in_%_of_r²SCAN's_distance": 0.1, "against_ZBL": "all stop the atoms closer together"}}]}, "momentum_transfer_cross_section": {"about": "The classical scattering integral of 1 − cos θ over the impact area, at that energy in the centre-of-mass frame, by our own quadrature. A calculated curve counts only where it's positive, so the pair's attraction is left out. The nuclear stopping is the energy that the moving atom loses to one at rest, integrated over the impact area, and so is that area times half its loss in a head-on collision. It's for the elements' mean masses, and leaves out electronic stopping.", "values": [{"energy_eV": 100, "area_Å²": {"r²SCAN": 5.58, "LDA": 5.51, "PBE0": 5.57, "ωB97M-V": 5.59, "Hartree–Fock": 5.66, "MP2": 5.58, "CCSD(T)": 5.6, "ZBL": 5.82, "Kr–C": 4.92, "Molière": 5.32}, "formulas'_errors_in_%_of_r²SCAN's_area": {"ZBL": 4.4, "Kr–C": -11.7, "Molière": -4.5}, "nuclear_stopping": {"Rb on Tl": {"energy_in_the_laboratory_eV": 142, "eV_Å²": {"r²SCAN": 329.0, "ZBL": 343.0}}, "Tl on Rb": {"energy_in_the_laboratory_eV": 339, "eV_Å²": {"r²SCAN": 786.0, "ZBL": 821.0}}}}, {"energy_eV": 300, "area_Å²": {"r²SCAN": 3.51, "LDA": 3.48, "PBE0": 3.5, "ωB97M-V": 3.51, "Hartree–Fock": 3.53, "MP2": 3.51, "CCSD(T)": 3.51, "ZBL": 3.67, "Kr–C": 3.23, "Molière": 3.62}, "formulas'_errors_in_%_of_r²SCAN's_area": {"ZBL": 4.6, "Kr–C": -7.9, "Molière": 3.1}, "nuclear_stopping": {"Rb on Tl": {"energy_in_the_laboratory_eV": 425, "eV_Å²": {"r²SCAN": 621.0, "ZBL": 649.0}}, "Tl on Rb": {"energy_in_the_laboratory_eV": 1017, "eV_Å²": {"r²SCAN": 1480.0, "ZBL": 1550.0}}}}, {"energy_eV": 1000, "area_Å²": {"r²SCAN": 2.0, "LDA": 1.99, "PBE0": 1.99, "ωB97M-V": 2.0, "Hartree–Fock": 2.0, "MP2": 2.0, "CCSD(T)": 2.0, "ZBL": 2.08, "Kr–C": 1.87, "Molière": 2.18}, "formulas'_errors_in_%_of_r²SCAN's_area": {"ZBL": 4.4, "Kr–C": -6.1, "Molière": 9.3}, "nuclear_stopping": {"Rb on Tl": {"energy_in_the_laboratory_eV": 1418, "eV_Å²": {"r²SCAN": 1180.0, "ZBL": 1230.0}}, "Tl on Rb": {"energy_in_the_laboratory_eV": 3391, "eV_Å²": {"r²SCAN": 2810.0, "ZBL": 2940.0}}}}, {"energy_eV": 3000, "area_Å²": {"r²SCAN": 1.09, "LDA": 1.09, "PBE0": 1.09, "ωB97M-V": 1.09, "Hartree–Fock": 1.09, "MP2": 1.09, "CCSD(T)": 1.09, "ZBL": 1.15, "Kr–C": 1.05, "Molière": 1.24}, "formulas'_errors_in_%_of_r²SCAN's_area": {"ZBL": 5.8, "Kr–C": -3.9, "Molière": 14.0}, "nuclear_stopping": {"Rb on Tl": {"energy_in_the_laboratory_eV": 4255, "eV_Å²": {"r²SCAN": 1930.0, "ZBL": 2040.0}}, "Tl on Rb": {"energy_in_the_laboratory_eV": 10174, "eV_Å²": {"r²SCAN": 4610.0, "ZBL": 4880.0}}}}]}, "electronic_states": {"about": "In r²SCAN. The screening is the energy as a share of the bare nuclei's repulsion. The spin is the excess of electrons with one spin over those with the other, or 2S. Where S² is well over S(S + 1), the determinant mixes several spin states, and its spin needn't be the true ground state's. Other methods' spins are given where their lowest configuration's differs. A dipole is positive if the second atom's end is. The next configuration's energy is over the lowest's, and is given only where one that was run lies within 1 eV. It has to differ in its numbers of σ, π, δ or φ electrons, or of doubly filled orbitals.", "values": [{"distance_Å": 0.35, "screening": 0.0827, "electrons": "40 σ, 48 π, 22 δ, 8 φ", "spin": 2, "S²": 2.01, "highest_filled_level_eV": -4.9, "dipole_D": -2.53, "next_configuration_eV": 0.9, "starts_tried": 30}, {"distance_Å": 0.4, "screening": 0.0653, "electrons": "42 σ, 48 π, 22 δ, 6 φ", "spin": 4, "S²": 6.01, "highest_filled_level_eV": -3.33, "dipole_D": -3.55, "starts_tried": 21}, {"distance_Å": 0.45, "screening": 0.0517, "electrons": "42 σ, 49 π, 22 δ, 5 φ", "spin": 4, "S²": 6.01, "highest_filled_level_eV": -2.47, "dipole_D": -0.04, "next_configuration_eV": 0.27, "starts_tried": 22}, {"distance_Å": 0.5, "screening": 0.0409, "electrons": "42 σ, 50 π, 22 δ, 4 φ", "spin": 4, "S²": 6.01, "highest_filled_level_eV": -3.21, "dipole_D": 0.81, "next_configuration_eV": 0.17, "starts_tried": 25}, {"distance_Å": 0.6, "screening": 0.0267, "electrons": "43 σ, 50 π, 21 δ, 4 φ", "spin": 4, "S²": 6.01, "highest_filled_level_eV": -2.98, "dipole_D": -2.24, "spin_in_other_methods": {"MP2": 2, "CCSD(T)": 2}, "next_configuration_eV": 0.52, "starts_tried": 24}, {"distance_Å": 0.7, "screening": 0.0183, "electrons": "44 σ, 50 π, 20 δ, 4 φ", "spin": 2, "S²": 2.03, "highest_filled_level_eV": -3.08, "dipole_D": -5.92, "next_configuration_eV": 0.7, "starts_tried": 18}, {"distance_Å": 0.8, "screening": 0.0127, "electrons": "44 σ, 50 π, 20 δ, 4 φ", "spin": 2, "S²": 2.03, "highest_filled_level_eV": -3.5, "dipole_D": -5.01, "starts_tried": 18}, {"distance_Å": 0.9, "screening": 0.00887, "electrons": "44 σ, 50 π, 20 δ, 4 φ", "spin": 2, "S²": 2.02, "highest_filled_level_eV": -3.39, "dipole_D": -4.69, "starts_tried": 18}, {"distance_Å": 1.0, "screening": 0.00624, "electrons": "44 σ, 50 π, 20 δ, 4 φ", "spin": 2, "S²": 2.02, "highest_filled_level_eV": -3.41, "dipole_D": -4.8, "starts_tried": 17}, {"distance_Å": 1.1, "screening": 0.00446, "electrons": "44 σ, 50 π, 20 δ, 4 φ", "spin": 2, "S²": 2.01, "highest_filled_level_eV": -3.45, "dipole_D": -5.14, "starts_tried": 17}, {"distance_Å": 1.2, "screening": 0.00325, "electrons": "44 σ, 50 π, 20 δ, 4 φ", "spin": 2, "S²": 2.01, "highest_filled_level_eV": -3.46, "dipole_D": -5.61, "starts_tried": 17}, {"distance_Å": 1.3, "screening": 0.00239, "electrons": "44 σ, 50 π, 20 δ, 4 φ", "spin": 2, "S²": 2.01, "highest_filled_level_eV": -3.41, "dipole_D": -6.1, "starts_tried": 16}, {"distance_Å": 1.4, "screening": 0.00177, "electrons": "44 σ, 50 π, 20 δ, 4 φ", "spin": 2, "S²": 2.01, "highest_filled_level_eV": -3.33, "dipole_D": -6.53, "starts_tried": 15}, {"distance_Å": 1.5, "screening": 0.00132, "electrons": "44 σ, 50 π, 20 δ, 4 φ", "spin": 2, "S²": 2.01, "highest_filled_level_eV": -3.23, "dipole_D": -6.85, "starts_tried": 15}, {"distance_Å": 1.6, "screening": 0.000993, "electrons": "44 σ, 50 π, 20 δ, 4 φ", "spin": 2, "S²": 2.01, "highest_filled_level_eV": -3.12, "dipole_D": -7.08, "starts_tried": 15}, {"distance_Å": 1.8, "screening": 0.000562, "electrons": "44 σ, 50 π, 20 δ, 4 φ", "spin": 2, "S²": 2.01, "highest_filled_level_eV": -2.92, "dipole_D": -7.29, "starts_tried": 15}, {"distance_Å": 2.0, "screening": 0.000316, "electrons": "44 σ, 50 π, 20 δ, 4 φ", "spin": 2, "S²": 2.01, "highest_filled_level_eV": -2.77, "dipole_D": -7.36, "next_configuration_eV": 0.96, "starts_tried": 15}, {"distance_Å": 2.2, "screening": 0.00017, "electrons": "44 σ, 50 π, 20 δ, 4 φ", "spin": 2, "S²": 2.01, "highest_filled_level_eV": -2.66, "dipole_D": -7.46, "next_configuration_eV": 0.86, "starts_tried": 15}, {"distance_Å": 2.4, "screening": 8.36e-05, "electrons": "44 σ, 50 π, 20 δ, 4 φ", "spin": 2, "S²": 2.01, "highest_filled_level_eV": -2.57, "dipole_D": -7.67, "next_configuration_eV": 0.61, "starts_tried": 15}, {"distance_Å": 2.6, "screening": 3.29e-05, "electrons": "44 σ, 50 π, 20 δ, 4 φ", "spin": 2, "S²": 2.01, "highest_filled_level_eV": -2.48, "dipole_D": -8.01, "next_configuration_eV": 0.34, "starts_tried": 15}, {"distance_Å": 2.8, "screening": 5.18e-06, "electrons": "44 σ, 50 π, 20 δ, 4 φ", "spin": 2, "S²": 2.01, "highest_filled_level_eV": -2.4, "dipole_D": -8.47, "next_configuration_eV": 0.08, "starts_tried": 17}, {"distance_Å": 3.0, "screening": -1.74e-05, "electrons": "45 σ, 49 π, 20 δ, 4 φ", "spin": 2, "S²": 2.01, "highest_filled_level_eV": -2.71, "dipole_D": -4.93, "next_configuration_eV": 0.14, "starts_tried": 19}]}, "convergence_with_the_basis": [{"distance_Å": 0.5, "r²SCAN_eV": {"double_zeta": 3561.2, "triple_zeta": 3531.7, "quadruple_zeta": 3528.0}, "triple_over_quadruple_in_%": 0.1}, {"distance_Å": 1.0, "r²SCAN_eV": {"double_zeta": 271.7, "triple_zeta": 269.2, "quadruple_zeta": 268.2}, "triple_over_quadruple_in_%": 0.4}, {"distance_Å": 1.6, "r²SCAN_eV": {"double_zeta": 27.22, "triple_zeta": 26.77, "quadruple_zeta": 26.62}, "triple_over_quadruple_in_%": 0.6}, {"distance_Å": 2.2, "r²SCAN_eV": {"double_zeta": 3.382, "triple_zeta": 3.344, "quadruple_zeta": 3.304}, "triple_over_quadruple_in_%": 1.2}], "against_VASP": {"about": "How close VASP's PAW files can come. These are other runs than those above: r²SCAN without spin and with Fermi smearing of 0.3 eV, for the pair and its atoms, so that both codes treat spin and occupations alike. The values are free energies. VASP had its PBE-made files, a cubic box of 11 Å and the stated cutoff. Its error is against PySCF with all electrons, and includes those of its frozen cores, its overlapping spheres, its cutoff and its box, and that of PySCF's basis. The box's reached 3.5% in tests with Cs, at 3 eV. VASP's error is given as a percentage only where the all-electron repulsion is over 3 eV. A null is a run that didn't converge or finish, as VASP's may not where its spheres overlap far.", "values": [{"distance_Å": 1.1, "all_electrons_eV": 175.7, "VASP_eV": {"Rb_pv and Tl at 400 eV": 29.85, "Rb_sv and Tl_d at 400 eV": 149.0, "Rb_sv_GW and Tl_sv_GW at 900 eV": 190.9}, "error_in_%": {"Rb_pv and Tl at 400 eV": -83.0, "Rb_sv and Tl_d at 400 eV": -15.2, "Rb_sv_GW and Tl_sv_GW at 900 eV": 8.6}}, {"distance_Å": 1.2, "all_electrons_eV": 117.3, "VASP_eV": {"Rb_pv and Tl at 400 eV": 22.55, "Rb_sv and Tl_d at 400 eV": 107.6, "Rb_sv_GW and Tl_sv_GW at 900 eV": 129.2}, "error_in_%": {"Rb_pv and Tl at 400 eV": -80.8, "Rb_sv and Tl_d at 400 eV": -8.3, "Rb_sv_GW and Tl_sv_GW at 900 eV": 10.1}}, {"distance_Å": 1.3, "all_electrons_eV": 79.88, "VASP_eV": {"Rb_pv and Tl at 400 eV": 17.78, "Rb_sv and Tl_d at 400 eV": 80.09, "Rb_sv_GW and Tl_sv_GW at 900 eV": 86.08}, "error_in_%": {"Rb_pv and Tl at 400 eV": -77.7, "Rb_sv and Tl_d at 400 eV": 0.3, "Rb_sv_GW and Tl_sv_GW at 900 eV": 7.8}}, {"distance_Å": 1.4, "all_electrons_eV": 55.21, "VASP_eV": {"Rb_pv and Tl at 400 eV": 14.75, "Rb_sv and Tl_d at 400 eV": 58.71, "Rb_sv_GW and Tl_sv_GW at 900 eV": 57.64}, "error_in_%": {"Rb_pv and Tl at 400 eV": -73.3, "Rb_sv and Tl_d at 400 eV": 6.3, "Rb_sv_GW and Tl_sv_GW at 900 eV": 4.4}}, {"distance_Å": 1.5, "all_electrons_eV": 38.62, "VASP_eV": {"Rb_pv and Tl at 400 eV": 12.8, "Rb_sv and Tl_d at 400 eV": 41.98, "Rb_sv_GW and Tl_sv_GW at 900 eV": 39.25}, "error_in_%": {"Rb_pv and Tl at 400 eV": -66.9, "Rb_sv and Tl_d at 400 eV": 8.7, "Rb_sv_GW and Tl_sv_GW at 900 eV": 1.6}}, {"distance_Å": 1.6, "all_electrons_eV": 27.29, "VASP_eV": {"Rb_pv and Tl at 400 eV": 11.35, "Rb_sv and Tl_d at 400 eV": 29.65, "Rb_sv_GW and Tl_sv_GW at 900 eV": 27.31}, "error_in_%": {"Rb_pv and Tl at 400 eV": -58.4, "Rb_sv and Tl_d at 400 eV": 8.6, "Rb_sv_GW and Tl_sv_GW at 900 eV": 0.1}}, {"distance_Å": 1.8, "all_electrons_eV": 13.96, "VASP_eV": {"Rb_pv and Tl at 400 eV": 8.715, "Rb_sv and Tl_d at 400 eV": 14.83, "Rb_sv_GW and Tl_sv_GW at 900 eV": 13.93}, "error_in_%": {"Rb_pv and Tl at 400 eV": -37.6, "Rb_sv and Tl_d at 400 eV": 6.2, "Rb_sv_GW and Tl_sv_GW at 900 eV": -0.2}}, {"distance_Å": 2.0, "all_electrons_eV": 7.256, "VASP_eV": {"Rb_pv and Tl at 400 eV": 6.024, "Rb_sv and Tl_d at 400 eV": 7.611, "Rb_sv_GW and Tl_sv_GW at 900 eV": 7.321}, "error_in_%": {"Rb_pv and Tl at 400 eV": -17.0, "Rb_sv and Tl_d at 400 eV": 4.9, "Rb_sv_GW and Tl_sv_GW at 900 eV": 0.9}}, {"distance_Å": 2.2, "all_electrons_eV": 3.744, "VASP_eV": {"Rb_pv and Tl at 400 eV": 3.697, "Rb_sv and Tl_d at 400 eV": 3.938, "Rb_sv_GW and Tl_sv_GW at 900 eV": 3.832}, "error_in_%": {"Rb_pv and Tl at 400 eV": -1.3, "Rb_sv and Tl_d at 400 eV": 5.2, "Rb_sv_GW and Tl_sv_GW at 900 eV": 2.3}}, {"distance_Å": 2.4, "all_electrons_eV": 1.851, "VASP_eV": {"Rb_pv and Tl at 400 eV": 2.025, "Rb_sv and Tl_d at 400 eV": 1.986, "Rb_sv_GW and Tl_sv_GW at 900 eV": 1.944}}]}, "run_times": ["a free atom's levels in PySCF, in r²SCAN and then Hartree–Fock, to choose its frozen core, 2 runs (1 atoms): 5 to 9 s each on 16 vCPUs (AMD EPYC).", "all-electron runs of a free atom in PySCF: a search of its configurations in r²SCAN, and then LDA, PBE0, ωB97M-V, Hartree–Fock, MP2 and CCSD(T), 2 runs (1 atoms): 30 to 54 s each on 16 vCPUs (AMD EPYC).", "all-electron runs of the pair at each distance in PySCF: a search of its configurations in r²SCAN, and then LDA, PBE0, ωB97M-V, Hartree–Fock, MP2 and CCSD(T) (2 atoms): 5,468 s on 32 vCPUs (AMD EPYC).", "a search of the pair's configurations, in all-electron Hartree–Fock in PySCF (2 atoms): 5,476 s on 32 vCPUs (AMD EPYC).", "all-electron r²SCAN single points without spin in PySCF, of the pair and its atoms (2 atoms): 339 s on 16 vCPUs (Intel Xeon)."]}